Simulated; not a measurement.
{"formula": "Li2TlGaO4", "space_group": "I-42m", "property": "spin–orbit splittings at the band edges", "method": {"name": "r²SCAN with spin–orbit coupling", "program": "dft", "known_error": "In our tests on 11 semiconductors with no atom heavier than tellurium, r²SCAN's split-off energies were typically 5% under the measured ones (in Carrier and Wei, arXiv:cond-mat/0403409), while its gaps are usually too narrow, and its spin splittings have had only one test against measurement (Sakano et al., arXiv:1205.3005)."}, "notes": ["The bands, and so the gap, were made self-consistent with spin–orbit coupling, with no atom moved.", "The remaining notes are on the crystal's structure and ground state.", "The gap in r²SCAN is typically 20 to 30% too narrow, by our tests."], "structure": {"cell": {"a": 4.724, "c": 8.522}, "sites": [["Li", "4d", 0, 0.5, 0.25], ["Tl", "2a", 0, 0, 0], ["Ga", "2b", 0, 0, 0.5], ["O", "8i", 0.2222, 0.2222, 0.3698]], "relaxed_in": "r²SCAN", "starting_structure": "a calculated one from the Alexandria database"}, "values": {"r²SCAN_gap_without_the_coupling_eV": 1.59, "r²SCAN_gap_with_the_coupling_eV": 1.61, "valence_top_at": "Γ", "conduction_bottom_at": "Γ", "valence_spin_splitting_meV": 0, "valence_spin_splitting_coefficient_α_eV_Å": "under 0.05", "conduction_spin_splitting_meV": 0, "conduction_spin_splitting_coefficient_α_eV_Å": 0.05}, "ground_state": {"method": "r²SCAN", "program": "dft", "energy_above_hull_meV_per_atom": 23, "magnetic_order": "none"}, "notes_on_the_results": {"notes": ["Without the coupling, the valence edge at Γ has three levels within 114 meV. With it, the second pair of levels there lies 114 meV lower than the first, and the third 116 meV lower. The closest fit to one threefold level has a split-off energy of 3.6 meV. That doesn't count as a value, since unrelated levels can fit so small an energy by chance.", "Without the coupling, the conduction edge isn't a threefold level that lies clear of the other bands, so it gets no split-off energy.", "Spins at the valence edge: the band's two branches lie within 1 meV of each other. Near Γ they have no splitting that is linear in k, or one with a coefficient under 0.05 eV Å. The fit gives about 0.024, which is too small to be resolved here.", "Spins at the conduction edge: the band's two branches lie within 1 meV of each other. Near Γ they part by 2αk, with a linear coefficient α of 0.05 eV Å across [0 0 1] and next to nothing along it. The spins turn the opposite way to k as k goes round the point, in Dresselhaus's pattern. Their component along any one axis makes up at most 50% of their squared length, with each direction of k weighted by its splitting squared. Rashba's pattern makes up 0% of the spins' squared length, with the same weights."]}, "run_times": {"this_property": ["r²SCAN+SOC single point with band energies (8 atoms, 5×5×5 k-mesh, with a search for the band edges over many further k-points): 10 s on 16 vCPUs (Intel Xeon)."]}}